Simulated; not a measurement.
{"formula": "TlSc(SO4)2", "space_group": "P-3m1", "property": "band gap under pressure", "method": {"name": "r²SCAN, from cells of slightly less and more volume with the shape and atoms relaxed, at 0 K", "program": "dft", "known_error": "In our tests of r²SCAN on nine mostly stiff crystals without moments, the gap's dE/d ln V was on average 1.0 eV from the measured one and its dE/dP 7 meV per GPa, though a soft crystal's error per GPa can be many times that."}, "notes": ["The slopes leave out spin–orbit coupling, which can change them.", "The remaining notes are on the crystal's structure and ground state.", "The gap in r²SCAN is typically 20 to 30% too narrow, by our tests."], "caution": "Some of these results are doubtful; see the notes after them.", "structure": {"cell": {"a": 5.263, "c": 7.964}, "sites": [["Tl", "1a", 0, 0, 0], ["Sc", "1b", 0, 0, 0.5], ["S", "2d", "1/3", "2/3", 0.2775], ["O", "2d", "1/3", "2/3", 0.0957], ["O", "6i", 0.1811, 0.8189, 0.3431]], "relaxed_in": "r²SCAN", "starting_structure": "a calculated one from the Materials Cloud three-dimensional crystals database, as copied in the data set Massive Atomic Diversity"}, "values": {"gap_slope_with_pressure_meV_per_GPa": 18.0, "gap_slope_with_log_volume_eV": -0.51, "least_direct_gap_slope_with_log_volume_eV": -0.67, "hydrostatic_bulk_modulus_GPa": 28.3}, "ground_state": {"method": "r²SCAN", "program": "dft", "energy_above_hull_meV_per_atom": 9, "band_gap_eV": 4.75, "band_gap_with_spin_orbit_eV": 4.73, "magnetic_order": "none"}, "notes_on_the_results": {"notes": ["With 2% less and more volume (steps of 0.02 in ln V), and the shape and atoms relaxed, the pressure changes by +0.61 and −0.52 GPa, which is a bulk modulus of 28.3 GPa. Each 1% of volume changes a by 0.09% and c by 0.81%.", "The r²SCAN gap changes by +11 meV when squeezed and by −10 meV when stretched, so dE/d ln V is −0.51 eV and dE/dP is 18.0 meV per GPa.", "The least direct gap changes by +11 meV when squeezed and by −16 meV when stretched, so its dE/d ln V is −0.67 eV and its dE/dP is 23.8 meV per GPa.", "Its elastic constants didn't settle whether the structure is mechanically stable, and these results are for it with its symmetry kept.", "A slope of under 1 eV in the volume is within the method's error, so even its sign is unsure.", "The remaining notes are on the crystal's structure and ground state.", "The crystal lies 9 meV per atom above another structure of this formula, one built by analogy with a form of TlScSe₂O₈, in space group C2/m."]}, "run_times": {"this_property": ["r²SCAN relaxation in a fixed cell, 5 runs (12 atoms, 240 k-points): from 8 s (1 step) to 15 s (5 steps) on 16 vCPUs (AMD EPYC), summing to 52 s.", "r²SCAN single point with band energies, 3 runs (12 atoms, 75 k-points, bands at 25 k-points): 10 to 11 s each on 4 vCPUs (AMD EPYC), summing to 32 s.", "Together these used 16 vCPU-minutes."]}}